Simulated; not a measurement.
{"formula": "Pb5Bi2Te8", "space_group": "P-3m1", "property": "relaxed structure and formation energy", "method": {"name": "r²SCAN+rVV10", "program": "dft", "known_error": "On layered crystals in our tests, it missed measured formation enthalpies by 0.08 eV per atom and volumes by 1.9% on average. Its competing phases and elements may have used any of our builds. Put on one zero, their energies agreed within 0.13 meV per atom in nine of ten, but about one magnetic run in fifty ended in another state."}, "notes": ["A learned potential took the relaxation's first steps, and DFT finished it. No distortion of lower symmetry was looked for, except any that an order of spins or orbitals brings, so the crystal may be unstable against one.", "The hull is built from a list of measured and predicted phases of these elements, in the same method. Most of those were relaxed by a learned potential and then loosely by DFT, which in a few left the potential's cell as it was.", "Without spin–orbit coupling, which lowers free atoms of Tl, Pb, Bi and Po, the cohesive energy is too high.", "A label such as Pb1 counts that element's sites, in the structure's order.", "The formation energy is relative to fcc Pb, rhombohedral Bi and trigonal Te.", "Our list of phases has no other structure of this formula, so none was compared.", "Without spin–orbit coupling, the gap in r²SCAN+rVV10 of a compound of Pb, Bi or Po can be far wider than the real one, as it is in PbTe and Bi₂Te₃.", "With spin–orbit coupling a gap in r²SCAN+rVV10 is usually too narrow, so it needn't be nearer the real one than the gap without."], "structure": {"cell": {"a": 4.52, "c": 29.172}, "sites": [["Pb", "1a", 0, 0, 0], ["Pb", "2d", "1/3", "2/3", 0.1306], ["Pb", "2d", "1/3", "2/3", 0.7383], ["Bi", "2c", 0, 0, 0.3951], ["Te", "2c", 0, 0, 0.1959], ["Te", "2d", "1/3", "2/3", 0.3268], ["Te", "2d", "1/3", "2/3", 0.5488], ["Te", "2d", "1/3", "2/3", 0.9347]], "relaxed_in": "r²SCAN+rVV10", "before_relaxation": {"source": "a calculated one, made by putting other elements into a structure from the Materials Project or the Crystallography Open Database and relaxing it with the learned potential PET-OMat", "space_group": "P-3m1", "cell": {"a": 4.576, "c": 29.76}, "sites": [["Pb", "1a", 0, 0, 0], ["Pb", "2d", "1/3", "2/3", 0.1299], ["Pb", "2d", "1/3", "2/3", 0.7397], ["Bi", "2c", 0, 0, 0.3915], ["Te", "2c", 0, 0, 0.1946], ["Te", "2d", "1/3", "2/3", 0.3242], ["Te", "2d", "1/3", "2/3", 0.5541], ["Te", "2d", "1/3", "2/3", 0.935]]}}, "values": {"formation_energy_eV_per_atom": -0.413, "energy_above_hull_meV_per_atom": 4, "cohesive_energy_eV_per_atom": 3.12, "band_gap_eV": 0.81, "gap_is_direct": true, "least_direct_gap_eV": 0.81, "density_g_per_cm3": 7.96, "volume_Å3_per_atom": 34.4, "magnetic_order": "none", "formation_energy_with_spin_orbit_eV_per_atom": -0.328, "band_gap_with_spin_orbit_eV": 0.0, "states_at_fermi_level_with_spin_orbit_per_eV_per_atom": null, "dimensions_of_bonding": 2, "is_polar": false, "nearest_neighbours_Å": {"Bi–Te": 3.08, "Pb–Te": 3.23}, "neighbours": {"Pb1, Pb2 and Pb3": "6 Te at 3.23 to 3.24 Å [PbTe₆ octahedron]", "Bi": "6 Te (3 at 3.08 and 3 at 3.28 Å) [BiTe₆ octahedron, angles 87 to 94°]", "Te1 and Te4": "6 Pb at 3.23 to 3.24 Å", "Te2": "3 Pb at 3.23 Å and 3 Bi at 3.28 Å", "Te3": "3 Bi at 3.08 Å"}, "lowest_mixture_of_other_formulas": [{"formula": "PbTe", "space_group": "Fm-3m", "share_of_atoms": 0.533, "formation_energy_eV_per_atom": -0.489, "structure_is_from": "the Materials Project"}, {"formula": "PbBi2Te4", "space_group": "R-3m", "share_of_atoms": 0.467, "formation_energy_eV_per_atom": -0.334, "structure_is_from": "the Materials Project"}], "energy_above_that_mixture_meV_per_atom": 4}, "notes_on_the_results": {"notes": ["The values with spin–orbit coupling rest on a further run, with no atom moved. All the others leave it out. In our tests on four compounds of Pb, formation energies lay 0.12 eV per atom below measured enthalpies on average without the coupling, and 0.03 below with it. Its states at the Fermi level have no value with spin–orbit coupling, since the mesh of k-points doesn't resolve so few.", "Through their 6 Te, Pb1 and Pb2 each share edges with 12 Pb, and corners with 6 Pb (Pb–Te–Pb 180°). Through its 6 Te, Pb3 shares edges with 9 Pb and 3 Bi, and corners with 3 Pb (Pb–Te–Pb 180°) and 3 Bi. Through its 6 Te, Bi shares edges with 3 Pb and 6 Bi, and corners with 3 Pb.", "The strongest bonds, judged by their lengths, form layers, and the shortest contact between those is Te–Te at 3.86 Å.", "No moments survive from a start with parallel spins.", "The band gap is direct, at A.", "With spin–orbit coupling any gap is at most 0.03 eV."]}, "run_times": {"relaxation_and_ground_state": ["The learned potential PET-MAD, first guess at the structure, which DFT may not use (15 atoms): 17 s on 4 vCPUs (Intel Xeon).", "r²SCAN+rVV10 single point, 2 runs (15 atoms): 7 s (36 k-points) and 21 s (25 k-points, spin-polarised) on 4 vCPUs (Intel Xeon).", "r²SCAN+rVV10 relaxation (15 atoms, 49 k-points, 7 steps): 44 s on 4 vCPUs (Intel Xeon Platinum 8488C).", "r²SCAN+rVV10 relaxation (15 atoms, 144 k-points, 5 steps): 38 s on 16 vCPUs (AMD EPYC).", "r²SCAN+rVV10 single point with band energies, 2 runs (15 atoms, 98 k-points): 14 s (bands at 4 k-points) and 45 s (bands at 38 k-points) on 4 vCPUs (Intel Xeon 6975P-C).", "r²SCAN+rVV10+SOC single point with band energies (15 atoms, 36 k-points, bands at 9 k-points): 25 s on 16 vCPUs (Intel Xeon).", "r²SCAN+rVV10+SOC single point with density of states (15 atoms, 49 k-points, 392-point k-mesh for the density of states): 12 s on one H100 GPU.", "Together these used 27 vCPU-minutes and 12 s of an H100."]}}